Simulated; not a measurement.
{"formula": "Ag2CdSnS4", "space_group": "I-42m", "property": "point defect", "of": {"defect": "Sn vacancy"}, "method": {"name": "HSE06 supercell at one k-point, with the atoms held where r²SCAN+rVV10 left them after a search in PBEsol, and corrected for its size", "program": "VASP 6.6.1, with our DFT code for the band gap and the permittivities, and pydefect 0.10.1 for the correction", "known_error": "This sort of defect wasn't checked systematically, but donors' levels deeper than 0.1 eV were 0.3 eV from measured ones on average, and anion vacancies' 0.5 eV."}, "notes": ["Charges from +4 to −4 were calculated, in a supercell of 48 atoms whose images lie 10.8 Å apart. There, at one mean-value k-point, away from Γ, VASP relaxed 58 defect structures with PBEsol, and then, with r²SCAN+rVV10, the best at each charge that the defect held. A relaxation stops, often at its first step in the second functional, once it is predicted to gain under 4 meV more in the first or 8 meV in the second, and that gain is counted. One that runs out of steps may have up to 50 meV left. The size correction (after Kumagai and Oba) uses a static permittivity of 9.0 to 10.2 by axis.", "Only the nearest neighbours are listed, so longer bonds may be left out.", "The remaining notes are on the crystal's structure and ground state.", "r²SCAN+rVV10 puts Cu's and Ag's filled d levels too high, so such a compound's gap is typically 0.6 to 1.1 eV too narrow, and can close."], "caution": "Some of these results are doubtful; see the notes after them.", "structure": {"cell": {"a": 5.705, "c": 11.887}, "sites": [["Ag", "4d", 0, 0.5, 0.25], ["Cd", "2a", 0, 0, 0], ["Sn", "2b", 0, 0, 0.5], ["S", "8i", 0.24, 0.24, 0.3784]], "relaxed_in": "r²SCAN+rVV10", "starting_structure": "a calculated one from the Alexandria database"}, "values": {"host_band_gap_eV": 1.31, "stable_charges": [2, 0], "further_charges_may_be_stable": true, "transition_levels": [{"charges": "+2/0", "above_valence_band_eV": 0.88, "below_conduction_band_eV": 0.43}]}, "ground_state": {"method": "r²SCAN+rVV10", "program": "our DFT code", "energy_above_hull_meV_per_atom": 13, "magnetic_order": "none"}, "notes_on_the_results": {"notes": ["VASP then ran HSE06 on six of the defect's structures and on the perfect cell, with the atoms held. Those are the states that were stable in r²SCAN or might become so, and the hybrid hasn't tested any other charge. The valence-band top is the perfect cell's highest level, moved by r²SCAN's step from its k-point to the true top, and the gap of 1.3 eV is HSE06's by our DFT code. These values leave out spin–orbit coupling, which narrows the ground state's gap by 0.03 eV.", "As the Fermi level rises through the gap, the defect's charge goes from +2 to 0. (+2/0) lies 0.88 eV above the valence-band top and 0.43 eV below the conduction-band bottom. It takes more than one electron at once (negative U), and there the charge +1 lies 0.21 eV higher. No negative state was found to be stable in the gap (though the crossing (0/−2) lies only 0.13 eV inside the conduction band).", "Counting from the valence-band top, the study from r²SCAN+rVV10's energies, in the same gap, has (+2/0) at 0.66 eV.", "At a charge of 0, one S atom nearby moves 2.2 Å, into the empty site, and then has 2 S at 2.08 to 2.11 Å. At a charge of +2, one S atom nearby moves 2.1 Å, into the empty site, and then has 2 S at 1.99 to 2.12 Å, while one other S atom moves 2.0 Å towards the site, and 4 atoms have between them formed 3 S–S bonds of 1.99 to 2.12 Å.", "At a charge of +1 at least one starting structure didn't settle, or rearranged the whole cell, and is left out. At a charge of −2 or above, the vacancy's holes can bond the anions around it in many ways. So further starting structures brought those anions together, or moved one towards the empty site. The most promising new structures, if any, were also relaxed in r²SCAN+rVV10, and count where it finds them clearly lower. A still lower one isn't ruled out.", "The study in r²SCAN has these doubts, which the hybrid hasn't tested. With the Fermi level at the conduction-band bottom, Cd on Sn's site and a distant vacancy of Cd together cost 2.0 eV less, so there this vacancy may turn into such a pair.", "The remaining notes are on the crystal's structure and ground state.", "Another structure of this formula, one from OQMD in space group Pc, lies 7 meV per atom below the crystal."]}, "run_times": {"this_property": ["Our DFT code, r²SCAN single point, 2 runs (8 atoms): 8 s (75 k-points) and 12 s (200 k-points) on 4 vCPUs (AMD EPYC).", "Our DFT code, r²SCAN single point with band energies, 3 runs (8 atoms): from 11 s (5×5×5 k-mesh, bands at 4 k-points) to 25 s (147 k-points, bands at 70 k-points) on 4 vCPUs (AMD EPYC), summing to 48 s.", "Our DFT code, HSE06 single point with band energies (8 atoms, 75 k-points, bands at 1 k-point): 40 s on 16 vCPUs (AMD EPYC).", "Our DFT code, r²SCAN DFPT Γ-point phonons, permittivity and Born charges with their ground state (8 atoms, 200 k-points, 600-point k-mesh for the density and further k-points of its own for the field's response): 59 s on 16 vCPUs (AMD EPYC).", "pydefect, finite-size charge corrections, 70 runs: 1 to 4 s each on 4 vCPUs, summing to 2.5 min.", "Its runs, timed or not, include those on the perfect crystal, and the semilocal search for the defect's structures."]}}